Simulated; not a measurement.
{"formula": "Sr2Pt4Zn3Ge", "space_group": "P-4m2", "property": "relaxed structure and formation energy", "method": {"name": "r²SCAN", "program": "our DFT code", "known_error": "On alloys and other crystals with few anions or none in our tests, it missed measured formation enthalpies by 0.05 eV per atom and volumes by 1.5% on average. Its competing phases and elements may have used any of our builds. Put on one zero, their energies agreed within 0.13 meV per atom in nine of ten, but about one magnetic run in fifty ended in another state."}, "notes": ["A learned potential took the relaxation's first steps, and DFT finished it. No distortion of lower symmetry was looked for, except any that an order of spins or orbitals brings, so the crystal may be unstable against one.", "The values with spin–orbit coupling rest on a further run, with no atom moved. All the others leave it out. In our tests on six compounds, our DFT code and VASP differed by 0.01 eV per atom on average in the coupling's effect on the formation energy.", "The hull is built from a list of measured and predicted phases of these elements, in the same method. Most of those were relaxed by a learned potential and then loosely by DFT, which in a few left the potential's cell as it was.", "In our tests the cohesive energies of 22 transition metals missed by 0.4 eV per atom on average, and a compound carries its elements' errors in proportion.", "The states at the Fermi level are averaged over about 0.1 eV.", "A label such as Pt1 counts that element's sites, in the structure's order.", "The formation energy is relative to fcc Sr (ferromagnetic in r²SCAN, unlike the real metal; the moments lower that metal by about 8 meV per Sr atom), fcc Pt, hcp Zn and diamond Ge.", "Our list of phases has no other structure of this formula, so none was compared."], "values": {"formation_energy_eV_per_atom": -0.771, "energy_above_hull_meV_per_atom": 50, "cohesive_energy_eV_per_atom": 4.23, "band_gap_eV": 0.0, "states_at_fermi_level_per_eV_per_atom": 0.42, "unenhanced_sommerfeld_coefficient_mJ_per_K2_per_mol_of_atoms": 0.99, "density_g_per_cm3": 10.42, "volume_Å3_per_atom": 19.51, "magnetic_order": "none", "formation_energy_with_spin_orbit_eV_per_atom": -0.742, "band_gap_with_spin_orbit_eV": 0.0, "states_at_fermi_level_with_spin_orbit_per_eV_per_atom": 0.43, "dimensions_of_bonding": 3, "is_polar": false, "nearest_neighbours_Å": {"Pt–Ge": 2.52, "Pt–Zn": 2.52, "Sr–Zn": 3.3}, "neighbours": {"Sr": "6 Zn (4 at 3.30 and 2 at 3.42 Å), 8 Pt (4 at 3.30 and 4 at 3.39 Å) and 2 Ge at 3.42 Å", "Pt1 and Pt2": "4 Zn at 2.55 Å, 4 Pt at 3.09 Å and 4 Sr at 3.30 Å [distorted cuboctahedron]", "Pt3": "3 Zn (2 at 2.52 and 1 at 2.54 Å), 2 Ge at 2.52 Å and 4 Sr at 3.39 Å", "Zn1": "4 Pt at 2.52 Å, 4 Ge at 3.09 Å and 4 Sr at 3.42 Å", "Zn2": "5 Pt (1 at 2.54 and 4 at 2.55 Å) and 4 Sr at 3.30 Å", "Ge": "4 Pt at 2.52 Å, 4 Zn at 3.09 Å and 4 Sr at 3.42 Å"}, "lowest_mixture_of_other_formulas": [{"formula": "SrPt3Zn2", "space_group": "P6/mmm", "share_of_atoms": 0.439, "formation_energy_eV_per_atom": -0.828, "structure_is_from": "Alexandria"}, {"formula": "SrPtGe", "space_group": "P2_13", "share_of_atoms": 0.3, "formation_energy_eV_per_atom": -0.996, "structure_is_from": "the Materials Project"}, {"formula": "SrPt2Zn4", "space_group": "P4_2/mnm", "share_of_atoms": 0.189, "formation_energy_eV_per_atom": -0.633, "structure_is_by_analogy": true}, {"formula": "Pt7Zn12", "space_group": "Pbam", "share_of_atoms": 0.073, "formation_energy_eV_per_atom": -0.542, "structure_is_from": "the Materials Project"}], "energy_above_that_mixture_meV_per_atom": 50}, "structure": {"cell": {"a": 4.368, "c": 10.224}, "sites": [["Sr", "2g", 0, 0.5, 0.2421], ["Pt", "1a", 0, 0, 0], ["Pt", "1b", 0.5, 0.5, 0], ["Pt", "2g", 0, 0.5, 0.6222], ["Zn", "1c", 0.5, 0.5, 0.5], ["Zn", "2g", 0, 0.5, 0.8704], ["Ge", "1d", 0, 0, 0.5]], "relaxed_in": "r²SCAN", "before_relaxation": {"source": "a calculated one from the Alexandria database", "space_group": "P-4m2", "cell": {"a": 4.387, "c": 10.44}, "sites": [["Sr", "2g", 0, 0.5, 0.2417], ["Pt", "1a", 0, 0, 0], ["Pt", "1b", 0.5, 0.5, 0], ["Pt", "2g", 0, 0.5, 0.6237], ["Zn", "1c", 0.5, 0.5, 0.5], ["Zn", "2g", 0, 0.5, 0.8688], ["Ge", "1d", 0, 0, 0.5]]}}, "notes_on_the_results": {"notes": ["No lower state came from starting with parallel or opposed spins."]}, "run_times": {"relaxation_and_ground_state": ["The learned potential PET-MAD, first guess at the structure, which DFT may not use (10 atoms): 14 s on 4 vCPUs (AMD EPYC).", "Our DFT code, r²SCAN single point, 9 runs (10 atoms): from 12 s (196 k-points, light settings) to 36 s (192 k-points, spin-polarised, light settings) on 4 vCPUs (AMD EPYC), summing to 3.0 min.", "Our DFT code, r²SCAN single point, 3 runs (20 atoms, spin-polarised, light settings): from 19 s (98 k-points) to 28 s (96 k-points) on 16 vCPUs (AMD EPYC), summing to 67 s.", "Our DFT code, r²SCAN relaxation (10 atoms, 196 k-points, 6 steps): 33 s on 4 vCPUs (AMD EPYC).", "Our DFT code, r²SCAN relaxation (10 atoms, 432 k-points, 5 steps): 17 s on 16 vCPUs (AMD EPYC).", "Our DFT code, r²SCAN single point with band energies (10 atoms, 256 k-points, bands at 115 k-points): 14 s on 16 vCPUs (AMD EPYC).", "Our DFT code, r²SCAN single point with density of states (10 atoms, 147 k-points, 1,176-point k-mesh for the density of states): 14 s on 16 vCPUs (AMD EPYC).", "Our DFT code, r²SCAN+SOC single point with density of states (10 atoms, 147 k-points, 1,176-point k-mesh for the density of states): 40 s on 16 vCPUs (AMD EPYC).", "Together these used 56 vCPU-minutes."]}}